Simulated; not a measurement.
{"formula": "HgCd2Te3", "space_group": "Cmc2_1", "property": "point defect", "of": {"defect": "Te on Hg's site"}, "method": {"name": "r²SCAN+rVV10 supercell at one k-point, searched from several starting structures in PBEsol, corrected for its size, and set against HSE06's band edges", "program": "VASP 6.6.1, with our DFT code for the band edges and the permittivity, and pydefect 0.10.1 for the correction"}, "notes": ["Charges from +4 to −2 were calculated, in a supercell of 48 atoms whose images lie 11.0 Å apart. There, at one mean-value k-point, away from Γ, VASP relaxed 26 defect structures with PBEsol, and then, with r²SCAN+rVV10, the best at each charge that the defect held. A relaxation stops, often at its first step in the second functional, once it is predicted to gain under 4 meV more in the first or 8 meV in the second, and that gain is counted. One that runs out of steps may have up to 50 meV left. The size correction (after Kumagai and Oba) uses a static permittivity of 12.5 to 13.5 by axis.", "The remaining notes are on the crystal's structure and ground state.", "The ground state's two gaps alone don't show whether spin–orbit coupling has inverted the bands.", "Without spin–orbit coupling, a narrow gap in r²SCAN+rVV10 of a compound of Sb, Te, Hg or Tl can be too wide as well as too narrow.", "With spin–orbit coupling a gap in r²SCAN+rVV10 is usually too narrow, unless the bands are inverted, so it needn't be nearer the real one than the gap without."], "caution": "Some of these results are doubtful; see the notes after them.", "structure": {"cell": {"a": 13.802, "b": 7.971, "c": 7.563}, "sites": [["Hg", "4a", 0, 0.1668, 0], ["Cd", "8b", 0.1669, 0.3333, 0.4988], ["Te", "4a", 0, 0.167, 0.374], ["Te", "8b", 0.1669, 0.3338, 0.8723]], "relaxed_in": "r²SCAN+rVV10", "starting_structure": "a calculated one from the Open Quantum Materials Database"}, "values": {"host_band_gap_eV": 1.06, "stable_charges": [2, 1, 0, -2], "transition_levels": [{"charges": "+2/+1", "above_valence_band_eV": 0.03, "below_conduction_band_eV": 1.03}, {"charges": "+1/0", "above_valence_band_eV": 0.25, "below_conduction_band_eV": 0.81}, {"charges": "0/-2", "above_valence_band_eV": 1.04, "below_conduction_band_eV": 0.02}], "formation_energy_with_fermi_level_at_valence_band_top_eV": {"+2": 1.02, "+1": 1.05, "0": 1.3, "-1": 2.47, "-2": 3.38}, "formation_energy_with_fermi_level_in_mid_gap_eV": 1.3, "growth_for_these_energies": {"favours_the_defect": "most", "chemical_potentials_from_elements_at_0_K_eV": {"Te": 0.0, "Hg": -0.32}, "in_equilibrium_with": ["the phases into which the crystal would decompose, in its place", "elemental Te", "solid HgTe from the Materials Project"]}, "opposite_growth": {"chemical_potentials_from_elements_at_0_K_eV": {"Te": -0.32, "Hg": 0.0}, "in_equilibrium_with": ["the phases into which the crystal would decompose, in its place", "elemental Hg", "solid HgTe from the Materials Project"], "adds_to_formation_energy_eV": 0.65}, "unpaired_electrons": {"+2": 0, "+1": 1, "0": 0, "-2": 0}, "capture_of_a_carrier": {"charge_before": 1, "captures": "electron", "zero_phonon_line_eV": 0.81, "relaxation_energy_eV": 0.45, "mean_phonon_energy_meV": 13, "huang_rhys_factor": null, "classical_barrier_to_nonradiative_capture_eV": 0.07, "emission_peak_if_radiative_eV": 0.37, "emission_width_at_300_K_eV": 0.36}}, "ground_state": {"method": "r²SCAN+rVV10", "program": "our DFT code", "energy_above_hull_meV_per_atom": 8, "magnetic_order": "none"}, "notes_on_the_results": {"notes": ["Aligned by the mean electrostatic potential, HSE06's valence-band top lies 0.21 eV below r²SCAN+rVV10's, and its conduction-band bottom 0.20 eV above r²SCAN+rVV10's, whose gap is 0.65 eV with the supercell's settings. These values leave out spin–orbit coupling, which narrows the ground state's gap by 0.25 eV. Unless it is said below, a deep level stays put while those edges move, so its depth changes by that edge's shift.", "The level (0/−2) takes more than one electron at once (negative U), and there the charge −1 lies 0.13 eV higher.", "At a charge of +2, it has 4 Te at 2.93 to 2.97 Å, where Hg had 4 Te at 2.83 Å. At a charge of +1, with one unpaired electron and 80% of the atoms' spin on two Te, it has 4 Te at 2.91 to 3.38 Å, where Hg had 4 Te at 2.83 Å, and lies 0.6 Å off the site. At a charge of 0, it has 3 Te at 2.91 to 2.94 Å, where Hg had 4 Te at 2.83 Å (of which 1 Te is now 3.67 Å away), and lies 1.0 Å off the site. At a charge of −2, it has 2 Cd at 2.93 Å and 2 Te at 2.96 to 3.03 Å, where Hg had 4 Te at 2.83 Å (of which 2 Te are now 3.79 to 3.88 Å away), and lies 1.9 Å off the site, and one Te atom has moved 1.5 Å away from the defect's site.", "These energies put the crystal 8 meV per atom above its competing phases of other formulas, which is within the functional's error, so it is taken as level with them, which narrows the chemical potentials' range or fixes them.", "At a charge of +1 the defect can capture an electron from the conduction-band bottom, which frees 0.81 eV. The atoms then move, by 19.2 amu^½ Å in mass-weighted distance, and give 0.45 eV to phonons, so the emission peaks at 0.37 eV. Of that relaxation, 0.06 eV is the correction for the cell's size, mostly for the ions' polarisation beyond it. The motion and its forces are only those within the cell. By the forces that set off that motion, the phonons' mean energy is 13 meV, and so the Huang–Rhys factor is 35. That makes the band 0.18 eV wide at half its height in the cold, and 0.36 eV at 300 K. The two states' parabolas cross 0.07 eV up, which is the classical barrier to capture without light. Any error in HSE06's gap passes into these energies. Stiff modes rule the phonons' mean energy, and far softer ones the atoms' motion, so that Huang–Rhys factor can't be trusted. In our tests in GaN, this method's emission peaks were 0.15 to 0.9 eV too low.", "That near the valence-band top, and at so high a charge, (+2/+1) may not lie in the gap at all, given the error of the correction for the cell's size. That near the conduction-band bottom, and at so high a charge, (0/−2) may not lie in the gap at all, given the error of the correction for the cell's size.", "The level (+2/+1) lies inside r²SCAN's own valence band, and would leave the gap if it moved with that edge to HSE06's. The level (0/−2) lies inside r²SCAN's own conduction band, and would leave the gap if it moved with that edge to HSE06's. The charge +1 is stable by only 0.11 eV, which is within this method's error, so it may not be stable at all. Only the nearest neighbours are listed, so longer bonds may be left out.", "Another form of this crystal is 4 meV per atom lower, so this one may be unstable to a distortion that this supercell can't hold."], "on_the_method": {"known_error": "This sort of defect wasn't checked systematically, but donors' levels deeper than 0.1 eV were 0.4 eV from measured ones on average, and anion vacancies' 0.6 eV; formation energies were 0.5 eV off for Schottky and Frenkel pairs, nearly all in halides, and a like calculation of neutral oxygen vacancies was 0.8 eV off."}}, "run_times": {"this_property": ["Our DFT code, r²SCAN single point, 2 runs (12 atoms): 16 s (3×3×3 k-mesh) and 32 s (90 k-points) on 4 vCPUs (AMD EPYC).", "Our DFT code, r²SCAN single point with band energies (12 atoms, 60 k-points, bands at 70 k-points): 29 s on 16 vCPUs (AMD EPYC).", "Our DFT code, r²SCAN single point with band energies (12 atoms, 60 k-points, bands at 4 k-points): 26 s on 4 vCPUs (AMD EPYC).", "Our DFT code, HSE06 single point (12 atoms, 36 k-points): 2.9 min on 16 vCPUs (AMD EPYC).", "Our DFT code, r²SCAN single point with band energies (12 atoms, 60 k-points, bands at 4 k-points): 28 s on 4 vCPUs (AMD EPYC).", "Our DFT code, r²SCAN DFPT Γ-point phonons, permittivity and Born charges with their ground state (12 atoms, 90 k-points, further k-points of its own for the field's response): 3.2 min on 16 vCPUs (AMD EPYC).", "pydefect, finite-size charge corrections, 26 runs: 2 to 3 s each on 4 vCPUs, summing to 55 s.", "Its runs, timed or not, include those on the perfect crystal, and any on an element, but not those behind its hull of competing phases."]}}